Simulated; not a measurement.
{"formula": "KClO3", "space_group": "Pnma", "property": "surface energy and band edges", "of": {"face": "(0 1 1)", "termination": "O, with K at 0.78 Å beneath it as cut"}, "method": {"name": "r²SCAN on a slab, with HSE06 for the band edges that are marked so", "program": "dft", "known_error": "In our tests on ten faces, ionisation energies were on average 0.4 eV off in HSE06 and 0.8 in r²SCAN, and up to 1.1 and 1.7 too low (MgO), and seven faces' affinities 0.3 and 0.4 eV off on average, and up to 0.9 and 1.2; the surface energy is untested."}, "notes": ["The band edges are the crystal's own, and leave out the face's states in the gap.", "The cut parts a slightly buckled plane of atoms, and a face that ends in the whole plane can have very different values.", "The cut breaks 12.6 K–O (2.81 to 3.08 Å) bonds per nm², for the two new faces together.", "The slab is bare and stoichiometric. A learned potential (PET-OMat) chose its cut and starting positions, from which r²SCAN relaxed it, with its middle held. A reconstruction may have been missed.", "The remaining notes are on the crystal's structure and ground state.", "The gap in r²SCAN is typically 20 to 30% too narrow, by our tests."], "caution": "Some of these results are doubtful; see the notes after them.", "values": {"surface_energy_J_per_m2": 0.14, "ionisation_energy_eV": 6.88, "electron_affinity_eV": 0.79, "ionisation_energy_hse06_eV": 7.66, "electron_affinity_hse06_eV": 0.33, "gap_at_face_eV": 5.88, "filled_surface_states_above_valence_top_eV": 0.21, "tensile_surface_stress_averaged_over_directions_N_per_m": 0.2, "outer_atoms_move_out_from_slab_middle_A": {"O": -0.04}}, "structure": {"cell": {"a": 13.143, "b": 5.571, "c": 4.654}, "sites": [["K", "4c", 0.1447, 0.25, 0.0177], ["Cl", "4c", 0.4129, 0.25, 0.9738], ["O", "4c", 0.4409, 0.25, 0.6631], ["O", "8d", 0.1527, 0.5351, 0.5212]], "relaxed_in": "r²SCAN", "starting_structure": "a calculated one from the Materials Project", "slab": {"atoms": 100, "thickness_A": 17.9, "surface_cell": {"a": 7.26, "b": 13.14, "gamma": 90.0}}}, "ground_state": {"method": "r²SCAN", "program": "dft", "energy_above_hull_meV_per_atom": 105, "magnetic_order": "none"}, "notes_on_the_results": {"notes": ["The face is weakly bound and r²SCAN lacks long-range dispersion forces, so its surface energy may be too low.", "The gap is wider than any in our tests, so the band edges may be off by more than in those.", "Another cut of this face gives 0.2 J/m²."]}, "run_times": {"this_property": ["The learned potential PET-OMat, first guess at the structure, which DFT may not use (20 atoms): 8 s on 4 vCPUs (AMD EPYC).", "The learned potential PET-OMat, screening and relaxations of candidate slabs, 3 runs (at most 128 atoms): from 2.9 min (1 face) to 11 min (12 faces) on 16 vCPUs (AMD EPYC), summing to 18 min.", "r²SCAN relaxation in a fixed cell, 9 runs (cell with vacuum): from 7 s (20 atoms, 12 k-points, 9 steps) to 1.9 min (100 atoms, 6 k-points, 7 steps) on 16 vCPUs, summing to 7.6 min.", "r²SCAN relaxation in a fixed cell (20 atoms, 12 k-points, cell with vacuum, 5 steps): 17 s on 4 vCPUs (Intel Xeon).", "r²SCAN single point, 10 runs: from 9 s (20 atoms, 20 k-points, cell with vacuum) to 45 s (60 atoms, 2 k-points, cell with vacuum) on 4 vCPUs (Intel Xeon), summing to 3.4 min.", "r²SCAN single point, 8 runs (cell with vacuum): from 9 s (40 atoms, 10 k-points) to 75 s (100 atoms, 6 k-points) on 16 vCPUs, summing to 4.5 min.", "r²SCAN single point with band energies, 5 runs (cell with vacuum): from 20 s (40 atoms, 20 k-points, bands at 28 k-points) to 2.4 min (100 atoms, 6 k-points, bands at 14 k-points) on 16 vCPUs, summing to 6.8 min.", "r²SCAN single point with band energies, 2 runs (20 atoms, bands at 1 k-point): 6 s (18 k-points) and 7 s (30 k-points) on 4 vCPUs (Intel Xeon).", "HSE06 single point with band energies (20 atoms, 18 k-points, bands at 5 k-points): 16 s on 16 vCPUs (Intel Xeon).", "HSE06 single point, 5 runs (cell with vacuum): from 11 s (20 atoms, 9 k-points) to 82 s (60 atoms, 2 k-points) on 16 vCPUs, summing to 3.3 min.", "Together these used 11 vCPU-hours.", "These runs were for 5 cuts of its faces together."]}}